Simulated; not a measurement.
{"formula": "Pd4TlSb2As", "space_group": "Imm2", "property": "Mössbauer parameters", "of": {"nucleus": "121Sb"}, "method": {"name": "r²SCAN", "program": "dft", "known_error": "In our tests its isomer shifts missed 16 measured ones by 0.5 mm/s on average, and its quadrupole couplings missed 83 measured ones of various elements, three of them Sb's, by 10% in the median."}, "notes": ["The parameters are for atoms at rest. Velocities are for the γ ray of 37.13 keV. The coupling is eQVzz, for the ground level's tabulated quadrupole moment Q of −543 mb (Stone, IAEA, INDC(NDS)-0833, 2021).", "The isomer shift is against InSb, from the density at the nucleus by a straight line that is fitted to the measured shifts of 16 sites. In our tests that line put InSb itself at +0.47 mm/s, and not at zero. How well it ranks similar crystals hasn't been tested.", "Spin–orbit coupling is left out, which can move the gradients at and beside Tl and Sb. In our tests it moved some heavy elements' by next to nothing, and Bi's in Bi₂Se₃ by over half."], "caution": "Some of these results are doubtful; see the notes after them.", "structure": {"cell": {"a": 4.01, "b": 11.738, "c": 6.75}, "sites": [["Pd", "4d", 0, 0.1196, 0], ["Pd", "4d", 0, 0.3617, 0.0921], ["Tl", "2a", 0, 0, 0.4], ["Sb", "4d", 0, 0.2798, 0.7121], ["As", "2b", 0, 0.5, 0.3738]], "relaxed_in": "r²SCAN", "starting_structure": "a calculated one, made by putting other elements into a structure from the Materials Project or the Crystallography Open Database and relaxing it with the learned potential PET-OMat"}, "values": {"sites": {"Sb": {"isomer_shift_mm_per_s": -0.43, "quadrupole_coupling_mm_per_s": -1.61, "Vzz_1e21_V_per_m2": 3.66, "asymmetry": 0.49, "Vzz_axis": "at 34° to its shortest bond (to Pd)"}}}, "ground_state": {"method": "r²SCAN", "program": "dft", "energy_above_hull_meV_per_atom": 12, "magnetic_order": "none"}, "notes_on_the_results": {"notes": ["At Sb, a coarser mesh of k-points changes the quadrupole coupling by 0.09 mm/s.", "By Löwdin's projections, Sb's valence shell holds 1.65 s and 3.22 p electrons, of which the p orbital along the axis of Vzz holds 1.06 electrons, and the two across it 1.08 each on average. These counts move charge from anions to cations, so they compare only between sites with like neighbours, and to about 0.03 electron. In our tests an imbalance of under 0.2 electron followed the gradient poorly. In a few test crystals an s electron was worth about −19 mm/s of shift, and a p electron +1.", "The remaining notes are on the crystal's structure and ground state.", "The crystal's relaxation moved far from the starting structure."]}, "run_times": {"this_property": ["r²SCAN single point with electric field gradients, 2 runs (8 atoms): 21 s (1,152 k-points) and 48 s (2,560 k-points) on 16 vCPUs (Intel Xeon).", "r²SCAN single point (8 atoms, 540 k-points): 71 s on 4 vCPUs (Intel Xeon).", "Together these used 23 vCPU-minutes."]}}